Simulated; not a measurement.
{"formula": "CaNb3O6", "space_group": "Immm", "property": "dielectric response", "method": {"name": "PBEsol+U (U = 3.5 eV on Nb) perturbation theory, at 0 K, in its magnetic order and averaged over that order's domains", "program": "dft", "known_error": "In our tests of PBEsol on magnetic insulators, nearly all with a U, the electronic permittivity was typically 17% above the measured one (17 crystals, whose mean errors ran from 5 to 40%), and the static one typically 15% off, mostly too high, and at worst by about 43% (19, many measured at room temperature), but no tested crystal had a moment on a 4d or 5d metal."}, "notes": ["Those differ slightly, which adds to the error of any difference between the runs, and can by itself fail a check.", "The indices and the reflectance, at normal incidence, hold well below the gap and above the vibrations, and the polarisability is by Clausius and Mossotti's relation. A single permittivity is a mean over directions, and the single index and the reflectance follow from the mean electronic permittivity. The principal indices are listed lowest first, and the birefringence is their spread.", "Tensors have x along a and y in the plane of a and b.", "The listed frequencies are harmonic, at Γ and transverse, with each degenerate set given once. Stability away from Γ wasn't calculated.", "The static permittivity is for a cell that keeps its shape, so it leaves out any part from a piezoelectric strain.", "The remaining notes are on the crystal's structure and ground state.", "r²SCAN can choose the wrong magnetic order, or give one to a crystal that really has none."], "caution": "Some of these results are doubtful; see the notes after them.", "structure": {"cell": {"a": 6.707, "b": 7.074, "c": 10.277}, "sites": [["Ca", "4e", 0.2474, 0, 0], ["Nb", "4f", 0.3071, 0.5, 0], ["Nb", "8l", 0, 0.2242, 0.2766], ["O", "4i", 0, 0, 0.158], ["O", "4j", 0.5, 0, 0.1594], ["O", "16o", 0.2288, 0.3025, 0.1342]], "relaxed_in": "r²SCAN", "starting_structure": "a calculated one from the Open Quantum Materials Database"}, "values": {"static_permittivity": 24.7, "electronic_permittivity": 11.5, "ionic_permittivity": 13.3, "refractive_index": 3.39, "principal_refractive_indices": [3.246, 3.297, 3.603], "birefringence": 0.357, "reflectance_below_the_gap": 0.296, "electronic_polarisability_Å3_per_formula_unit": 22.6, "static_permittivity_tensor": [[21.5, 0, 0], [0, 22.4, 0], [0, 0, 30.3]], "electronic_permittivity_tensor": [[10.9, 0, 0], [0, 10.5, 0], [0, 0, 13.0]], "born_charges_e": [{"site": "Ca", "mean": 2.71, "tensor": [[2.27, 0, -0.11], [0, 2.92, 0], [-0.14, 0, 2.92]]}, {"site": "Nb1", "mean": 2.78, "tensor": [[2.19, 0, -0.19], [0, 3.36, 0], [0.63, 0, 2.8]]}, {"site": "Nb2", "mean": 4.49, "tensor": [[5.08, 0, 0], [0, 3.83, 0.15], [0, 0.67, 4.57]]}, {"site": "Nb3", "mean": 5.84, "tensor": [[5.84, 0, 0], [0, 4.56, -0.19], [0, -0.13, 7.13]]}, {"site": "O1", "mean": -2.51, "tensor": [[-2.12, 0, 0], [0, -3.52, 0.05], [0, 0.28, -1.89]]}, {"site": "O2", "mean": -3.15, "tensor": [[-1.5, 0, 0], [0, -0.98, -0.04], [0, -0.19, -6.98]]}, {"site": "O3", "mean": -2.67, "tensor": [[-2.97, 1.46, -1.33], [1.82, -2.73, 1.01], [-1.42, 1.32, -2.31]]}, {"site": "O4", "mean": -2.41, "tensor": [[-2.91, 1.54, 1.5], [2.49, -2.35, -0.65], [1.49, -0.96, -1.96]]}], "infrared_active_frequencies_cm-1": [116, 123, 140, 154, 154, 157, 164, 177, 179, 186, 223, 235, 255, 256, 263, 273, 284, 291, 299, 317, 324, 334, 341, 341, 345, 384, 402, 428, 436, 454, 463, 476, 497, 509, 514, 514, 539, 542, 561, 590, 593, 615, 618, 642, 671], "permittivity_that_each_adds": [0.02, 0.35, 0.94, 0.06, 0.26, 0.0, 0.08, 0.33, 0.0, 0.02, 0.02, 0.87, 1.02, 0.02, 1.14, 0.17, 0.0, 0.0, 0.68, 0.08, 0.01, 0.03, 0.01, 0.06, 1.45, 0.0, 0.06, 0.05, 0.04, 0.01, 0.25, 1.63, 0.13, 0.17, 0.01, 0.37, 1.14, 0.11, 0.96, 0.33, 0.0, 0.0, 0.41, 0.0, 0.0], "other_optical_frequencies_cm-1": [118, 158, 207, 238, 254, 291, 352, 360, 418, 479, 531, 618], "highest_polar_longitudinal_frequency_cm-1": 690}, "ground_state": {"method": "r²SCAN", "program": "dft", "energy_above_hull_meV_per_atom": 12, "magnetic_order": "antiferromagnetic"}, "notes_on_the_results": {"notes": ["In r²SCAN the gap is under 0.3 eV, so the crystal was relaxed again in PBEsol+U, with a U of 3.5 eV on Nb. These results are for that crystal, and the structure that is given is the one from which it began. The new cell is 0.1% larger, with the space group Imm2, and its gap on the k-mesh is 0.53 eV. Any axes, sites and symmetries in these results are that group's.", "The k-mesh may be coarse for the vibrations. It wasn't refined further, since a small error in their forces would change the static permittivity by under 4%.", "The least direct gap is only 0.57 eV in PBEsol+U, whose gaps are usually too narrow, so the electronic permittivity and the figures that follow from it may be too large. In our tests r²SCAN's ε∞ was 7% above measurement in GaAs, but 29% in Cu₂O, whose band edge has d states.", "Of the 13.3 that the ions add to the mean permittivity, 1.63 comes from the vibration at 476 cm⁻¹ (kinetic energy 92% O), 1.45 from that at 345 cm⁻¹ (76% O and 20% Ca) and 1.14 from that at 263 cm⁻¹ (71% Nb and 25% O). The lowest vibration that adds 0.1 or more is at 123 cm⁻¹ (62% Nb, 27% Ca and 11% O), and adds 0.35. The polar vibrations' mean frequency, weighted by what each adds and taken over inverse squares, is 263 cm⁻¹.", "The lowest optical vibration's kinetic energy is 92% Ca, and the highest one's 99% O.", "In PBEsol+U the crystal relaxed again into space group Imm2. So the given structure's own values may differ.", "With so narrow a gap the electronic permittivity can be far off.", "The remaining notes are on the crystal's structure and ground state.", "In r²SCAN, a gap as narrow as this crystal's is often half the real one, or less."]}, "run_times": {"this_property": ["PBEsol+U single point (40 atoms, 24 k-points, spin-polarised): 17 s on 16 vCPUs (AMD EPYC).", "PBEsol+U search for the lowest filling of the orbitals, 2 runs (40 atoms, 9 k-points, spin-polarised, light settings): 3.7 to 4.6 min each on 4 vCPUs (AMD EPYC).", "PBEsol+U single point, 5 runs (40 atoms, spin-polarised): from 22 s (24 k-points) to 95 s (128 k-points) on 16 vCPUs (AMD EPYC), summing to 3.7 min.", "PBEsol+U relaxation, 2 runs (40 atoms, 36 k-points, spin-polarised): 29 s (2 steps) and 71 s (8 steps) on 16 vCPUs (AMD EPYC).", "PBEsol+U single point with band energies, 2 runs (40 atoms, 96 k-points, spin-polarised): 64 s (bands at 12 k-points) and 2.7 min (bands at 79 k-points) on 16 vCPUs (AMD EPYC).", "PBEsol+U DFPT Γ-point phonons, permittivity and Born charges with their ground state (40 atoms, 96 k-points, spin-polarised): 14 h on 32 vCPUs (Intel Xeon).", "Together these used 458 vCPU-hours."]}}